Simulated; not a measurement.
{"formula": "NbReSi", "space_group": "P-62m", "property": "optical response and colour of a metal", "method": {"name": "r²SCAN", "program": "dft", "known_error": "In our tests on 21 metals, its reflectance near 633 nm missed the measured one by 4 percentage points in the median, but by 19 to 28 in copper, TiN and AuAl₂, and in an earlier test by 38 in VN."}, "notes": ["The spectrum is that of independent particles, without local fields or spin–orbit coupling. The free electrons' damping isn't calculated, but taken as 0.1 eV. The transitions between bands are smeared by 0.1 eV, and their lifetimes, which would smooth peaks and dips, are left out.", "A reflectance is a flat surface's at normal incidence, and the colour is that of its mirror reflection in daylight. They and ε are means over polarisations. The film is free-standing and has that mean ε, and the sunlight is AM1.5G. The sphere is far smaller than the wavelength, and a value for a range is a mean over photon energy. The dip is the lowest clear local minimum from 390 to 750 nm, and its place is only rough.", "The lowest plasmon is taken as the first energy at which ε₁ rises through zero with an ε₂ under 2, or under 5 if that zero is sharp. The strongest peak of energy loss can lie far higher. Over 8 eV ε₁ often grazes zero, so the plasmon can be many eV wide, and another zero could have counted. Its energy hasn't been tested against measurement.", "The remaining notes are on the crystal's structure and ground state.", "A real form can lie above another if it is made at high pressure or temperature. DFT can also misrank two forms, as r²SCAN puts rutile above anatase, and hcp Co above bcc."], "caution": "The crystal's structure or ground state is in some doubt; see the notes after the results.", "values": {"unscreened_plasma_energy_of_free_electrons_eV": 2.86, "least_unscreened_plasma_energy_over_polarisations_eV": 2.14, "polarisation_of_plasmon_and_onset": "along c", "lowest_plasmon_eV": 22.25, "interband_onset_eV": null, "reflectance_percent": {"450 nm": 54, "550 nm": 56, "633 nm": 52, "650 nm": 51}, "permittivity_at_633_nm": {"ε1": 20, "ε2": 24}, "dip_in_reflectance": {"wavelength_nm": 740, "reflectance_percent": 46}, "interband_ε2": {"0.5 eV": 56, "0.75 eV": 39, "1 eV": 33, "1.25 eV": 22, "1.5 eV": 18, "2 eV": 25, "3 eV": 22, "5 eV": 12}, "colour_CIELAB": {"L*": 79, "a*": -4, "b*": 1, "C*": 4}, "sunlight_absorbed_by_an_opaque_piece_percent": 45, "daylight_through_a_10_nm_film_percent": 14, "width_of_hyperbolic_range_eV": 0.0, "absorption_of_a_small_sphere_in_water_um2_per_um3": {"400 to 700 nm": 7.8, "700 to 1350 nm": 4.6}, "mean_interband_ε2_from_800_to_2500_nm": 31}, "structure": {"cell": {"a": 6.826, "c": 3.312}, "sites": [["Nb", "3f", 0.4024, 0, 0], ["Re", "3g", 0.7426, 0, 0.5], ["Si", "1a", 0, 0, 0], ["Si", "2d", "1/3", "2/3", 0.5]], "relaxed_in": "r²SCAN", "starting_structure": "a calculated one from the Materials Project"}, "ground_state": {"method": "r²SCAN", "program": "dft", "energy_above_hull_meV_per_atom": 9, "magnetic_order": "none"}, "notes_on_the_results": {"notes": ["The DFT code found the electrons' ground state again for the spectrum, with its own PAW datasets, at the structure that an earlier build had relaxed. The spectrum's ε₁ includes, at each photon energy, the part from the empty bands above those that are summed, and from the atoms' cores where their datasets allow that.", "The free electrons' plasma energy is 2.86 eV (2.1 across c and 3.9 along c). The plasmon is given for light polarised along c, where the crystal conducts best. That polarisation's ε₁ first rises through zero at 1.35 eV, but with an ε₂ of 18 that is too damped to count as a plasmon. The lowest zero that is sharp, or has little loss, is the plasmon at 22.25 eV.", "Up to 8 eV, the mean ε₂ of the transitions between bands has a local peak of 34 at 2.4 eV. For light polarised along c, the ε₂ of the transitions between bands is already over 1 at 0.3 eV, the lowest energy that is looked at, so no onset is given. A clear window, in which it stays under 1 just above the plasmon, is looked for only where the plasmon lies under 5 eV.", "At 633 nm, depending on the polarisation, it reflects 55% across c and 46% along c, a contrast of 9 points.", "Between 0.5 and 5 eV, a small sphere of it in water absorbs with its most prominent peak at 1.36 eV, where its cross-section for each volume is 5.6 μm² per μm³ and ε is 0.40 + 18i for the polarisation that absorbs most. By 5 eV that cross-section has risen further, to 43. The sphere's plasmon needs ε₁ near −3.5 and a small ε₂.", "From 0.3 eV, the lowest energy that is looked at, to 1.34 eV, ε₁ is negative for one polarisation and positive for another, and that is the widest of several such stretches. But to count as hyperbolic it has to be larger in size than ε₂ in both, and no such range is 0.05 eV wide. Within that stretch it comes nearest at 0.68 eV, where ε is 19 + 49i across c and −42 + 30i along c.", "The remaining notes are on the crystal's structure and ground state.", "The crystal lies 9 meV per atom above another structure of this formula, one from the Materials Project in space group Ima2."]}, "run_times": {"this_property": ["r²SCAN single point with independent-particle optics (9 atoms, 637 k-points, 74 empty bands, k·p interpolation between the k-points): 24 s on 16 vCPUs (Intel Xeon)."]}}